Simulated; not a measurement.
{"formula": "Zn(OH)2", "space_group": "P2_12_12_1", "property": "large polarons", "method": {"name": "r²SCAN, by Fröhlich's model and Feynman's solution of it, from the band masses, the Born charges and the vibrations at Γ", "program": "dft", "known_error": "In our tests on six simple semiconductors and halides, the electrons' coupling lay within 20% of the value that follows from measurements in five (listed by Devreese, arXiv:cond-mat/0004497) and was half of it in CuCl (whose measured phonon we took from memory), and holes, edges of d or f bands and compounds of Pb, Bi or Po weren't tested."}, "notes": ["Masses are in electron masses, at the polar phonons' energy from each band edge, and α is the Fröhlich coupling. The model leaves out short-range forces, which can trap a carrier whatever its α.", "The remaining notes are on the crystal's structure and ground state.", "The gap in r²SCAN is typically 20 to 30% too narrow, by our tests."], "values": {"electron_frohlich_coupling": 2.05, "electron_polaron_binding_meV": 123, "electron_polaron_mass_m_e": 0.65, "hole_frohlich_coupling": 6.26, "hole_polaron_binding_meV": null, "hole_polaron_mass_m_e": null, "mean_longitudinal_polar_phonon_meV": 58}, "structure": {"cell": {"a": 4.921, "b": 5.236, "c": 8.063}, "sites": [["Zn", "4a", 0.0617, 0.1561, 0.1268], ["O", "4a", 0.1349, 0.6107, 0.5821], ["O", "4a", 0.1872, 0.836, 0.2201], ["H", "4a", 0.143, 0.1376, 0.7827], ["H", "4a", 0.1953, 0.4366, 0.6086]], "relaxed_in": "r²SCAN", "starting_structure": "a calculated one from the Materials Project"}, "ground_state": {"method": "r²SCAN", "program": "dft", "energy_above_hull_meV_per_atom": 1, "magnetic_order": "none"}, "notes_on_the_results": {"notes": ["ε∞ is 2.59 and ε₀ is 5.15, and 1/ε∞ − 1/ε₀, as a mean over directions, is 0.191. The longitudinal polar modes that screen most lie between 28 and 137 meV. One mean stands for them only roughly.", "Electrons, at Γ: the conductivity mass is 0.43, and α uses ⟨√m⟩² = 0.43. Summed over the polar modes, α is 2.05, and with a mean phonon of 58 meV the length √(ħ/2mω) is 12.3 Å. The polaron is bound by 123 meV, and its mass is 0.65.", "Holes, at Γ: the conductivity mass is 5.1, and α uses ⟨√m⟩² = 4.0. Summed over the polar modes, α is 6.26, and with a mean phonon of 58 meV the length √(ħ/2mω) is 4.0 Å. The polaron is bound by 411 meV, and its mass is 47. By direction and band, the masses run from about 0.92 to 6.4 or more, so one mass stands for them only roughly. The polaron's binding and mass count as no value, since so strongly coupled a carrier may well trap itself and hop, which a large polaron's model doesn't describe. Many carriers would lie further from the edge than the band was followed, so the conductivity mass and the polaron's mass are rough.", "Each band within 0.12 eV of an edge is calculated out to 0.4 Å⁻¹ from it, and interpolated smoothly between the calculated directions. The conductivity mass is from the carriers' mean squared speed in those bands, by Boltzmann's weights. Their kT is set to two fifths of the phonons' energy, so that a parabolic band's current would be carried at that energy.", "For the coupling and the range of masses, a band is taken as a parabola in each direction, which understates α and the polaron's mass where it flattens further out. Where it doesn't reach the phonons' energy, the parabola is fitted where it comes nearest to that, and is rough. In the coupling, a split-off band counts by its Boltzmann factor at 300 K, or is left out if it's over 0.04 eV away and flat in some direction. A polaron's mass is the conductivity mass times the factor that Feynman's whole solution gives for the ellipsoid that best fits its band."]}, "run_times": {"this_property": ["r²SCAN DFPT Γ-point phonons, permittivity and Born charges with their ground state (20 atoms, 48 k-points, further k-points of its own for the field's response): 26 s on 16 vCPUs (AMD EPYC).", "r²SCAN single point with band energies (20 atoms, 48 k-points, bands at 56 k-points): 7 s on 16 vCPUs (Intel Xeon).", "Together these used 8.8 vCPU-minutes."]}}